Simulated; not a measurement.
{"formula": "ScTi2AuN", "space_group": "P4/mmm", "property": "optical response and colour of a metal", "method": {"name": "r²SCAN", "program": "dft", "known_error": "In our tests on 21 metals, its reflectance near 633 nm missed the measured one by 4 percentage points in the median, but by 19 to 28 in copper, TiN and AuAl₂, and in an earlier test by 38 in VN."}, "notes": ["The spectrum is that of independent particles, without local fields or spin–orbit coupling. The free electrons' damping isn't calculated, but taken as 0.1 eV. The transitions between bands are smeared by 0.1 eV, and their lifetimes, which would smooth peaks and dips, are left out.", "A reflectance is a flat surface's at normal incidence, and the colour is that of its mirror reflection in daylight. They and ε are means over polarisations. The film is free-standing and has that mean ε, and the sunlight is AM1.5G. The sphere is far smaller than the wavelength, and a value for a range is a mean over photon energy.", "The lowest plasmon is taken as the first energy at which ε₁ rises through zero with an ε₂ under 2, or under 5 if that zero is sharp. The strongest peak of energy loss can lie far higher. Over 8 eV ε₁ often grazes zero, so the plasmon can be many eV wide, and another zero could have counted. Its energy hasn't been tested against measurement."], "caution": "Some of these results are doubtful; see the notes after them.", "values": {"unscreened_plasma_energy_of_free_electrons_eV": 2.37, "polarisation_of_plasmon_and_onset": "across c", "lowest_plasmon_eV": 13.69, "interband_onset_eV": null, "reflectance_percent": {"450 nm": 52, "550 nm": 51, "633 nm": 49, "650 nm": 50}, "permittivity_at_633_nm": {"ε1": 3.2, "ε2": 19}, "interband_ε2": {"0.5 eV": 37, "0.75 eV": 27, "1 eV": 28, "1.25 eV": 28, "1.5 eV": 27, "2 eV": 19, "3 eV": 11, "5 eV": 6.9}, "colour_CIELAB": {"L*": 77, "a*": -1, "b*": 0, "C*": 1}, "sunlight_absorbed_by_an_opaque_piece_percent": 47, "daylight_through_a_10_nm_film_percent": 24, "width_of_hyperbolic_range_eV": null, "absorption_of_a_small_sphere_in_water_um2_per_um3": {"400 to 700 nm": 16, "700 to 1350 nm": 4.7}, "mean_interband_ε2_from_800_to_2500_nm": 29}, "structure": {"cell": {"a": 4.127, "c": 4.353}, "sites": [["Sc", "1a", 0, 0, 0], ["Ti", "2e", 0, 0.5, 0.5], ["Au", "1c", 0.5, 0.5, 0], ["N", "1b", 0, 0, 0.5]], "relaxed_in": "r²SCAN", "starting_structure": "a calculated one from the Alexandria database"}, "ground_state": {"method": "r²SCAN", "program": "dft", "energy_above_hull_meV_per_atom": 35, "magnetic_order": "antiferromagnetic", "kind_of_order_is_decided_in_this_method": false}, "notes_on_the_results": {"notes": ["The free electrons' plasma energy is 2.37 eV (2.6 across c and 1.9 along c). The plasmon is given for light polarised across c, where the crystal conducts best. That polarisation's ε₁ first rises through zero at 0.36 eV, but with an ε₂ of 59 that is too damped to count as a plasmon. The lowest zero that is sharp, or has little loss, is the plasmon at 13.69 eV.", "Up to 8 eV, the mean ε₂ of the transitions between bands has a local peak of 11 at 5.9 eV. For light polarised across c, the ε₂ of the transitions between bands is already over 1 at 0.3 eV, the lowest energy that is looked at, so no onset is given. A clear window, in which it stays under 1 just above the plasmon, is looked for only where the plasmon lies under 5 eV.", "At 633 nm, by axis, ε is 5.2 + 15i across c and −1.0 + 28i along c. Depending on the polarisation, it reflects 44% across c and 60% along c, a contrast of 15 points by the unrounded values.", "Between 0.5 and 5 eV, a small sphere of it in water absorbs with its most prominent peak at 4.72 eV, where its cross-section for each volume is 51 μm² per μm³ and ε is −0.87 + 8.0i for the polarisation that absorbs most. The sphere's plasmon needs ε₁ near −3.5 and a small ε₂.", "From 1.92 eV to 2.74 eV, ε₁ is negative for one polarisation and positive for another, and that is the widest of several such stretches. But to count as hyperbolic it has to be larger in size than ε₂ in both, and no such range is 0.05 eV wide. Within that stretch it comes nearest at 2.36 eV, where ε is 3.6 + 18i across c and −4.0 + 19i along c.", "r²SCAN puts the filled d bands of Au too high, so any transitions from them begin too low, in a true metal by some tenths of an eV. These are the figures of the magnetic order that is given, and can change much with that order. The plasma energy and colour can be far off if the moments are false. Its magnetic order, with its orbitals, has less symmetry than the structure, and so adds to any difference between polarisations. Domains, or warmth, would average that part out.", "The order of its spins splits polarisations that the structure makes alike, so its contrast between polarisations and any hyperbolic range may owe something to that order, and aren't given as values.", "The remaining notes are on the crystal's structure and ground state.", "The magnetic order is undecided, since the lowest states are too close to rank with confidence. Only some starts reach its moments, and DFT often gives such a metal moments that the real one lacks, so this one's may not be real.", "In its magnetic order, a distortion strains the crystal by up to 0.4%, which is averaged out in the structure that is given."]}, "run_times": {"this_property": ["r²SCAN single point with independent-particle optics (10 atoms, 576 k-points, 288-point k-mesh for the optics, 136 bands, k·p interpolation between the k-points, spin-polarised): 79 s on 16 vCPUs (AMD EPYC)."]}}